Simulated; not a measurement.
{"conductor": "CoSi (B20)", "space_group": "P2_13 (198)", "shape": "a free-standing (100) film with both faces ending in Co and Si that, as cut, lies 0.87 Å above the next layer, of Co and Si", "atoms_in_the_bare_cut's_repeat": "Co16Si16", "cover_on_the_upper_face": "O", "nominal_thickness_nm_at_r²SCAN's_lattice": 1.75, "series": ["The (100) films of CoSi (B20) with both faces ending in Co and Si that, as cut, lies 0.87 Å above the next layer, of Co and Si, with O on the upper face", "Covers on the 1.75 nm (100) film of CoSi (B20) with both faces ending in Co and Si that, as cut, lies 0.87 Å above the next layer, of Co and Si"], "about": "The ballistic conductance counts the channels that are open along the current, with the atoms at rest. It's the most that this perfect periodic structure could pass, with ideal contacts, and isn't a resistivity: a real line conducts far less once it's longer than a mean free path, and roughness can scatter its surface's states most.", "method": "Plane-wave PAW DFT in VASP, in r²SCAN, PBEsol and RPBE, at 450 eV, with the datasets O, Si and Co, about 13 Å of vacuum and no dipole correction. The structure is r²SCAN's, and in PBEsol and RPBE it's scaled evenly to that method's own bulk volume, without being relaxed again. The self-consistent run, which gives the work function, has a Gaussian smearing of 0.06 eV, and k-points that span 60 Å or more. In its fixed potential we took the bands and their slopes at 392 k-points in r²SCAN. Our own script then continued each level linearly across its cell of that mesh, found the chemical potential at 300 K, and averaged the number of open channels over the electrons' energies. The bulk's values are calculated likewise, along the same direction. The nominal thickness is that of a layer that holds the conductor's atoms at the bulk's mean volume for an atom. The adsorption energy is over the bare film and half of a molecule of O2, at 0 K and with no zero-point energy, so a negative one binds. 1 fΩ m² is 10⁻¹⁵ Ω m², and one quantum is 77.5 µS.", "structure_found_by": "It's a flat cut through the crystal. It keeps r²SCAN's bulk lattice along its plane, in the shortest repeat. PBEsol relaxed all its atoms, both as cut and from a shaken start with no symmetry. The shaken one ended no lower, to within 9 meV, so r²SCAN then relaxed the other. Longer repeats and other packings weren't searched, so it needn't be the lowest form, and a real film might reconstruct or break up. One O atom in each repeat was then set on the upper face at 6 places in turn, and the whole film was shaken and relaxed in PBEsol. Those ended up to 0.65 eV apart, and r²SCAN relaxed the lowest, in any symmetry that it nearly had and that cost it no energy. It did the same for the next that was over 0.02 eV higher, and this is the lower of the two. Other coverages, other orders and starts beneath the face weren't tried. The cover has one atom in each repeat of the bare film, or 5.2 per nm². It's perfectly ordered, so it changes the bands but scatters nothing. Its atoms lie 4.4 Å apart, in rows that are 4.4 Å apart and run at 0° to [010] and 90° to [001]. r²SCAN's relaxation has 0.1 eV of smearing, and k-points that span 40 Å or more. With those it also tried a start with parallel moments and one with mixed signs. The cell is 0.265 eV lower with moments, so it was relaxed again with them, and the other methods start from those. Each method's final run also started from larger moments, whose state is taken, with no further relaxation, if it's over 3 meV lower. Another magnetic order may be lower still. The bare film, with which it's compared, is magnetic.", "tests": "Our sums gave free electrons' exact conductance within 1% in one, two and three dimensions, but they can miscount at a node or a small gap, usually upwards, unless the mesh there is very fine. Several metals' bulk conductances are within about 1% of those that a second code, our DFT code, gave by another method, and CoSi's and CuAl2's within 3%. A finer mesh moved most tested bulks' by at most about 1%. In seven films, of Cu, Ru, Mo, NiAl, MoP, CoSi and NbAs, a cutoff of 600 eV, 5 Å more vacuum, denser k-points or a finer mesh for the bands moved r²SCAN's conductance by at most 1.1%, its excess energy by 0.4% and its work function by 0.03 eV (0.7%). ", "lab_check": "The conductance hasn't been checked against measurements. The work functions missed our check, on 24 clean faces of ten elements, in films of 1.5 nm or more, against Derry, Kern and Worth's recommended values (as arXiv:1902.07811 quotes them). On average r²SCAN's were 0.28 eV (5.9%) off, PBEsol's 0.20 eV (4.2%) and RPBE's 0.41 eV (8.7%), mostly too low, where our mark was 5%. Their changes between faces were 38 to 43% off, against a mark of 35%, though about 89% had the right sign.", "doubts": ["Some of these results are doubtful; see the notes after them."], "results": {"r²SCAN": {"ballistic_conductance_along": {"[010]": {"in_quanta_of_2e2_over_h_per_nm_of_width": 3.34, "per_area_of_the_cross_section_per_fOhm_m2": 0.148, "the_bulk's_per_fOhm_m2": 0.0657, "over_the_bulk's": 2.25, "over_the_bare_film's": 0.756, "quanta_with_the_chemical_potential_shifted_by_eV": {"-0.2": 4.42, "-0.1": 3.25, "+0.1": 3.67, "+0.2": 4.25}, "percent_in_the_up_spin": 57, "conductivity_over_the_bulk's_if_all_states_had_one_lifetime": 2.4}, "[001]": {"in_quanta_of_2e2_over_h_per_nm_of_width": 2.85, "per_area_of_the_cross_section_per_fOhm_m2": 0.126, "the_bulk's_per_fOhm_m2": 0.0657, "over_the_bulk's": 1.92, "over_the_bare_film's": 0.878, "quanta_with_the_chemical_potential_shifted_by_eV": {"-0.2": 4.01, "-0.1": 2.79, "+0.1": 2.97, "+0.2": 3.5}, "percent_in_the_up_spin": 45, "conductivity_over_the_bulk's_if_all_states_had_one_lifetime": 1.68}}, "density_of_states_at_the_chemical_potential_per_eV_and_atom_of_the_conductor": 0.254, "the_bulk's_density_of_states": 0.141, "mean_of_the_two_faces'_work_functions_eV": 4.85, "adsorption_energy_eV_per_atom": -2.85, "moments_in_the_atoms'_spheres_muB": {"least": -0.16, "most": 0.95, "sum": 3.45}}, "PBEsol": {"lengths_scaled_by": 1.0007, "ballistic_conductance_along": {"[010]": {"in_quanta_of_2e2_over_h_per_nm_of_width": 4.82, "per_area_of_the_cross_section_per_fOhm_m2": 0.213, "the_bulk's_per_fOhm_m2": 0.0757, "over_the_bulk's": 2.81, "over_the_bare_film's": 0.846, "quanta_with_the_chemical_potential_shifted_by_eV": {"-0.2": 4.68, "-0.1": 3.85, "+0.1": 4.29, "+0.2": 4.11}, "percent_in_the_up_spin": 50, "conductivity_over_the_bulk's_if_all_states_had_one_lifetime": 2.08}, "[001]": {"in_quanta_of_2e2_over_h_per_nm_of_width": 4.76, "per_area_of_the_cross_section_per_fOhm_m2": 0.21, "the_bulk's_per_fOhm_m2": 0.0757, "over_the_bulk's": 2.78, "over_the_bare_film's": 1.06, "quanta_with_the_chemical_potential_shifted_by_eV": {"-0.2": 4.93, "-0.1": 3.93, "+0.1": 4.4, "+0.2": 3.55}, "percent_in_the_up_spin": 48, "conductivity_over_the_bulk's_if_all_states_had_one_lifetime": 2.08}}, "density_of_states_at_the_chemical_potential_per_eV_and_atom_of_the_conductor": 0.498, "the_bulk's_density_of_states": 0.159, "mean_of_the_two_faces'_work_functions_eV": 4.95, "adsorption_energy_eV_per_atom": -2.73, "moments_in_the_atoms'_spheres_muB": {"least": -0.01, "most": 0.55, "sum": 0.9}}, "RPBE": {"lengths_scaled_by": 1.0161, "ballistic_conductance_along": {"[010]": {"in_quanta_of_2e2_over_h_per_nm_of_width": 4.21, "per_area_of_the_cross_section_per_fOhm_m2": 0.183, "the_bulk's_per_fOhm_m2": 0.0754, "over_the_bulk's": 2.43, "over_the_bare_film's": 0.83, "quanta_with_the_chemical_potential_shifted_by_eV": {"-0.2": 4.84, "-0.1": 4.14, "+0.1": 4.03, "+0.2": 4.12}, "percent_in_the_up_spin": 57, "conductivity_over_the_bulk's_if_all_states_had_one_lifetime": 1.97}, "[001]": {"in_quanta_of_2e2_over_h_per_nm_of_width": 4.02, "per_area_of_the_cross_section_per_fOhm_m2": 0.175, "the_bulk's_per_fOhm_m2": 0.0754, "over_the_bulk's": 2.32, "over_the_bare_film's": 0.97, "quanta_with_the_chemical_potential_shifted_by_eV": {"-0.2": 4.88, "-0.1": 4.13, "+0.1": 3.87, "+0.2": 3.92}, "percent_in_the_up_spin": 55, "conductivity_over_the_bulk's_if_all_states_had_one_lifetime": 1.88}}, "density_of_states_at_the_chemical_potential_per_eV_and_atom_of_the_conductor": 0.425, "the_bulk's_density_of_states": 0.172, "mean_of_the_two_faces'_work_functions_eV": 4.76, "adsorption_energy_eV_per_atom": -2.37, "moments_in_the_atoms'_spheres_muB": {"least": -0.02, "most": 0.72, "sum": 1.8}}, "PBEsol+SOC": {"no_result": "It's magnetic in PBEsol, and we added spin–orbit coupling only where there are no moments."}}, "agreement_on_the_conductance_per_area": {"[010]": {"range_across_methods_as_percent_of_their_mean": 36, "it_is": "above the bulk's in every method"}, "[001]": {"range_across_methods_as_percent_of_their_mean": 49, "it_is": "above the bulk's in every method"}}, "inside_the_film": {"about": "In r²SCAN. The shares of the conductance along [010] weigh each state by its projections on the atoms' spheres, which favour d orbitals.", "layers": 32, "spacings_of_the_top_layers_in_the_bulk_and_here_A": [[0.047, 0.005], [0.821, 0.416], [0.047, 0.511]], "the_cover": {"atoms_per_nm2": 5.2, "height_over_the_conductor's_highest_atom_A": 0.99, "bonds_within_1.25_times_its_shortest_A": {"Si": [1.72, 1.86], "Co": [1.96]}, "percent_of_the_conductance": 0.9}, "percent_of_the_conductance_by_layer_from_the_top": [["Co", 2.9], ["Si", 0.2], ["Si", 0.6], ["Co", 4.6], ["Co", 3.6], ["Si", 0.3], ["Si", 0.3], ["Co", 6.1], ["Co", 5.3], ["Si", 0.3], ["Si", 0.3], ["Co", 5.7], ["Co", 3.0], ["Si", 0.2], ["Si", 0.2], ["Co", 3.8], ["Co", 3.4], ["Si", 0.2], ["Si", 0.2], ["Co", 3.9], ["Co", 5.0], ["Si", 0.3], ["Si", 0.4], ["Co", 7.3], ["Co", 8.3], ["Si", 0.6], ["Si", 0.5], ["Co", 7.8], ["Co", 13.2], ["Si", 1.6], ["Si", 1.5], ["Co", 7.5]]}, "structure_in_r²SCAN": {"repeat_A": [[4.3833, 0.0, 0.0], [0.0, 4.3833, 0.0]], "currents'_directions": {"[010]": [1.0, 0.0, 0.0], "[001]": [0.0, 1.0, 0.0]}, "atoms_A": [["Co", 5.885, 3.789, 7.598], ["Si", 5.053, 5.972, 7.574], ["Si", 3.689, 3.717, 8.183], ["Co", 7.208, 5.954, 8.448], ["Co", 4.969, 5.019, 9.714], ["Si", 5.855, 2.872, 9.73], ["Si", 7.219, 5.048, 10.544], ["Co", 3.729, 2.808, 10.604], ["Co", 5.891, 3.733, 11.879], ["Si", 5.026, 5.876, 11.944], ["Si", 3.651, 3.687, 12.751], ["Co", 7.168, 5.926, 12.795], ["Co", 4.977, 5.01, 14.078], ["Si", 5.847, 2.866, 14.126], ["Si", 7.215, 5.06, 14.943], ["Co", 3.7, 2.822, 14.991], ["Co", 5.89, 3.74, 16.272], ["Si", 5.023, 5.884, 16.317], ["Si", 3.653, 3.696, 17.133], ["Co", 7.168, 5.934, 17.178], ["Co", 4.966, 5.023, 18.467], ["Si", 5.838, 2.872, 18.505], ["Si", 7.213, 5.075, 19.32], ["Co", 3.694, 2.813, 19.392], ["Co", 5.942, 3.758, 20.627], ["Si", 5.036, 5.902, 20.738], ["Si", 3.673, 3.696, 21.513], ["Co", 7.144, 5.973, 21.624], ["Co", 4.996, 4.95, 22.798], ["Si", 5.912, 2.771, 23.309], ["Si", 7.243, 4.982, 23.725], ["Co", 3.766, 2.895, 23.73], ["O", 2.384, 1.92, 24.724]], "their_moments_muB": [0.85, -0.03, -0.01, 0.2, 0.41, -0.01, -0.01, 0.25, 0.03, 0.0, 0.0, -0.16, -0.03, 0.0, 0.0, 0.03, 0.01, 0.0, 0.0, -0.08, -0.08, 0.0, 0.0, 0.24, 0.36, -0.01, -0.01, 0.55, 0.03, -0.01, -0.02, 0.95, 0.01]}, "notes_on_the_results": {"doubts": ["It has moments in r²SCAN, unlike the bulk in these runs. r²SCAN tends to overestimate a metal's moments, so they may be too large or spurious.", "Of the bare film. The methods differ by over half on the largest moment, which is part of their spread."]}, "run_times": ["r²SCAN relaxation of a bulk crystal, in VASP, 2 runs (8 atoms): 38 to 70 s each on 16 vCPUs (AMD EPYC).", "r²SCAN bands of a bulk crystal, in VASP (8 atoms): 986 s on 32 vCPUs (Intel Xeon).", "PBEsol relaxation of a bulk crystal, in VASP, 2 runs (8 atoms): 15 to 37 s each on 16 vCPUs (AMD EPYC).", "PBEsol bands of a bulk crystal, in VASP (8 atoms): 560 s on 32 vCPUs (AMD EPYC).", "RPBE relaxation of a bulk crystal, in VASP, 2 runs (8 atoms): 25 to 71 s each on 16 vCPUs (AMD EPYC).", "RPBE bands of a bulk crystal, in VASP (8 atoms): 476 s on 32 vCPUs (Intel Xeon).", "PBEsol bands with spin–orbit coupling of a bulk crystal, in VASP (8 atoms): 2,521 s on 32 vCPUs (AMD EPYC).", "PBEsol relaxation of a film, in VASP, 10 runs (32 to 33 atoms): 441 to 3,994 s each on 32 vCPUs (AMD EPYC, Intel Xeon).", "r²SCAN relaxation of a film, in VASP, 6 runs (32 to 33 atoms): 1,250 to 5,603 s each on 32 vCPUs (AMD EPYC).", "r²SCAN single point of a film, in VASP, 9 runs (32 to 33 atoms): 1,944 to 8,863 s each on 32 vCPUs (AMD EPYC, Intel Xeon).", "r²SCAN relaxation of a film, in VASP, which ended unfinished, 7 runs (32 to 33 atoms): 3,300 to 14,308 s each on 32 vCPUs (AMD EPYC, Intel Xeon).", "r²SCAN bands of a film, in VASP, 2 runs (32 to 33 atoms): 10,543 to 24,285 s each on 32 vCPUs (AMD EPYC).", "r²SCAN single point of a bulk crystal, in VASP (8 atoms): 175 s on 16 vCPUs (AMD EPYC).", "PBEsol bands of a film, in VASP, 2 runs (32 to 33 atoms): 4,867 to 9,785 s each on 32 vCPUs (AMD EPYC).", "PBEsol single point of a film, in VASP, 3 runs (32 to 33 atoms): 775 to 8,850 s each on 32 vCPUs (AMD EPYC, Intel Xeon).", "PBEsol single point of a bulk crystal, in VASP (8 atoms): 135 s on 16 vCPUs (Intel Xeon).", "RPBE bands of a film, in VASP, 2 runs (32 to 33 atoms): 4,086 to 10,763 s each on 32 vCPUs (AMD EPYC).", "RPBE single point of a film, in VASP, 3 runs (32 to 33 atoms): 1,781 to 4,230 s each on 32 vCPUs (AMD EPYC, Intel Xeon).", "RPBE single point of a bulk crystal, in VASP (8 atoms): 84 s on 16 vCPUs (AMD EPYC).", "PBEsol bands with spin–orbit coupling of a film, in VASP (32 atoms): 7,100 s on 32 vCPUs (AMD EPYC).", "PBEsol relaxation of a film, in VASP, which ended unfinished, 2 runs (33 atoms): 4,581 to 5,033 s each on 32 vCPUs (AMD EPYC, Intel Xeon).", "r²SCAN relaxation of a molecule, in VASP, 2 runs (2 atoms): 24 to 63 s each on 16 vCPUs (AMD EPYC).", "r²SCAN single point of a molecule, in VASP (2 atoms): 34 s on 16 vCPUs (AMD EPYC).", "PBEsol relaxation of a molecule, in VASP, 2 runs (2 atoms): 14 to 30 s each on 16 vCPUs (AMD EPYC).", "PBEsol single point of a molecule, in VASP (2 atoms): 14 s on 16 vCPUs (AMD EPYC).", "RPBE relaxation of a molecule, in VASP, 2 runs (2 atoms): 17 to 28 s each on 16 vCPUs (AMD EPYC).", "RPBE single point of a molecule, in VASP (2 atoms): 13 s on 16 vCPUs (AMD EPYC)."]}